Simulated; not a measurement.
{"formula": "Pd6Cu5S", "space_group": "Immm", "property": "orbital make-up of the electronic states", "method": {"name": "r²SCAN, with Löwdin's projections of the states", "program": "our DFT code", "known_error": "In our tests on 61 crystals, our DFT code and VASP agreed within 0.05 eV on a centre and 1 point on a share nine times in ten, but another choice of orbitals often changes a share by 10 to 60% of itself, and typically moves a centre by 0.1 eV, or by 0.3 for an early metal's d and 0.7 for a metal's p."}, "notes": ["Our DFT code projects the states on free atoms' orbitals, made orthogonal by Löwdin's method, and our own script averages over energy, so counts and shares are approximate.", "A shell's centre is the mean energy of the middle 80% of its filled states, over all its element's atoms, and its marks are the means around their 10% and 90% points. Its count includes its share of the bonds, so a formally empty shell has one too.", "Energies are from the Fermi level, and states are counted down to −12 eV, or −17 for S 3p. A shell may have gaps between its marks, so its centre is a mean and needn't be a level. Weight in a distant band can pull a mark far out, and the centre too.", "Densities of states are of both spins, and are converged to about 5%, except beside narrow peaks and in dips. Those at the Fermi level are averaged over about 0.1 eV, so beside a steep edge they take in its tail.", "The rest of the states lies in shells that aren't named, such as most elements' outer s, or in no orbital, as between the atoms. Most metals' empty p shells aren't projected on, so their neighbours' counts and shares take in part of that weight."], "structure": {"cell": {"a": 4.101, "b": 6.447, "c": 12.194}, "sites": [["Pd", "4g", 0, 0.2701, 0], ["Pd", "8l", 0, 0.2326, 0.3399], ["Cu", "2b", 0, 0.5, 0.5], ["Cu", "4i", 0, 0, 0.1607], ["Cu", "4j", 0.5, 0, 0.3078], ["S", "2c", 0.5, 0.5, 0]], "relaxed_in": "r²SCAN", "starting_structure": "a calculated one from the Alexandria database"}, "values": {"filled_shells": {"Pd 4d": {"electrons_per_atom": 9.4, "centre_eV": -2.94, "lower_mark_eV": -5.0, "upper_mark_eV": -0.9}, "Cu 3d": {"electrons_per_atom": 9.8, "centre_eV": -2.2, "lower_mark_eV": -3.9, "upper_mark_eV": -1.0}, "S 3p": {"electrons_per_atom": 4.3, "centre_eV": -5.99, "lower_mark_eV": -7.5, "upper_mark_eV": -1.2}}, "states_at_the_fermi_level_per_eV_per_atom": 0.35, "mean_states_per_eV_per_atom_in_ranges_from_the_fermi_level": {"−1.5 to 0 eV": 1.58, "−0.3 to 0 eV": 0.41, "0 to 0.3 eV": 0.35, "0 to 1.5 eV": 0.31}, "shares_at_the_fermi_level_percent": {"Pd 4d": 47, "Cu 3d": 17, "S 3p": 16, "the rest": 20}, "states_at_the_fermi_level_per_eV_per_atom_of_its_element": {"Pd 4d": 0.33, "Cu 3d": 0.15, "S 3p": 0.68}}, "ground_state": {"method": "r²SCAN", "program": "our DFT code", "energy_above_hull_meV_per_atom": 59, "magnetic_order": "none"}, "notes_on_the_results": {"notes": ["Within 1.5 eV of the Fermi level the density of states, per eV and atom and averaged over about 0.1 eV, is highest (2.98) at −1.35 eV. Within 1.5 eV of the Fermi level it is lowest (0.19) at +1.00 eV."]}, "run_times": {"this_property": ["Our DFT code, r²SCAN single point with density of states (12 atoms, 9×9×9 k-mesh, 17×17×17 k-mesh for the density of states): 70 s on 16 vCPUs (AMD EPYC)."]}}